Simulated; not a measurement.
{"formula": "Cd2P3Cl", "space_group": "C2/c", "property": "dielectric response", "method": {"name": "r²SCAN perturbation theory, at 0 K", "program": "dft", "known_error": "In our tests against measurements, in r²SCAN, electronic permittivities of main-group and closed-shell compounds were typically 4% too high (65 crystals), and static ones under 20 were 4% off (85, mostly measured at room temperature)."}, "notes": ["In our tests on crystals that have gaps under 1.5 eV and no Pb or Bi, the electronic permittivity was up to 40% off.", "The indices and the reflectance, at normal incidence, hold well below the gap and above the vibrations, and the polarisability is by Clausius and Mossotti's relation. A single permittivity is a mean over directions, and the single index and the reflectance follow from the mean electronic permittivity. The principal indices are listed lowest first, and the birefringence is their spread.", "Tensors have x along a and y in the plane of a and b, and a Born tensor is that of the atom at its site's listed position, with a row for each direction of the field. An element's sites are numbered in the structure's order.", "The listed frequencies are harmonic, at Γ and transverse, with each degenerate set given once. Stability away from Γ wasn't calculated.", "The remaining notes are on the crystal's structure and ground state.", "The gap in r²SCAN is typically 20 to 30% too narrow, by our tests."], "caution": "Some of these results are doubtful; see the notes after them.", "values": {"static_permittivity": 13.5, "electronic_permittivity": 7.61, "ionic_permittivity": 5.85, "refractive_index": 2.76, "principal_refractive_indices": [2.667, 2.698, 2.905], "birefringence": 0.238, "reflectance_below_the_gap": 0.219, "electronic_polarisability_Å3_per_formula_unit": 22.3, "static_permittivity_tensor": [[13.0, 0, 0.8], [0, 11.4, 0], [0.8, 0, 16.0]], "electronic_permittivity_tensor": [[7.14, 0, -0.2], [0, 7.28, 0], [-0.2, 0, 8.41]], "born_charges_e": [{"site": "Cd", "mean": 2.11, "tensor": [[2.15, 0.41, 0.07], [0.45, 2.07, 0.1], [0.04, 0.07, 2.1]]}, {"site": "P1", "mean": -0.55, "tensor": [[-0.82, 0, 0.27], [0, -0.6, 0], [0.58, 0, -0.22]]}, {"site": "P2", "mean": -0.92, "tensor": [[-0.65, 0.26, -0.11], [0.08, -0.74, -0.39], [-0.3, -0.2, -1.37]]}, {"site": "Cl", "mean": -1.83, "tensor": [[-2.18, 0, -0.2], [0, -2.06, 0], [-0.04, 0, -1.23]]}], "infrared_active_frequencies_cm-1": [58, 73, 74, 83, 115, 138, 145, 177, 178, 236, 286, 327, 328, 443, 449], "permittivity_that_each_adds": [0.51, 0.21, 1.93, 0.0, 0.41, 1.32, 1.04, 0.01, 0.13, 0.06, 0.12, 0.04, 0.04, 0.02, 0.0], "other_optical_frequencies_cm-1": [38, 61, 72, 73, 81, 97, 111, 136, 154, 212, 284, 323, 336, 358, 439, 453, 467, 469], "highest_polar_longitudinal_frequency_cm-1": 449}, "structure": {"cell": {"a": 8.027, "b": 9.055, "c": 7.6, "beta": 100.57}, "sites": [["Cd", "8f", 0.2433, 0.1513, 0.2867], ["P", "4e", 0, 0.8038, 0.25], ["P", "8f", 0.1159, 0.0463, 0.9653], ["Cl", "4e", 0, 0.3634, 0.25]], "relaxed_in": "r²SCAN", "starting_structure": "a measured one from the Crystallography Open Database"}, "ground_state": {"method": "r²SCAN", "program": "dft", "energy_above_hull_meV_per_atom": 2, "magnetic_order": "none"}, "notes_on_the_results": {"notes": ["The k-mesh may be coarse for the vibrations. It wasn't refined further, since a small error in their forces would change the static permittivity by under 4%.", "Of the 5.85 that the ions add to the mean permittivity, 1.93 comes from the vibration at 74 cm⁻¹ (kinetic energy 84% Cl and 15% Cd), 1.32 from that at 138 cm⁻¹ (76% Cl and 20% Cd) and 1.04 from that at 145 cm⁻¹ (69% Cl, 19% Cd and 12% P). The lowest vibration that adds 0.1 or more is at 58 cm⁻¹ (85% Cd and 15% P), and adds 0.51. The polar vibrations' mean frequency, weighted by what each adds and taken over inverse squares, is 91 cm⁻¹.", "The lowest optical vibration's kinetic energy is 93% Cd, and the highest one's 100% P.", "The structure's symmetry forbids piezoelectricity.", "The remaining notes are on the crystal's structure and ground state.", "The crystal's relaxation began in space group Cc with 12 atoms in the primitive cell, and ended within 0.03 Å of the higher symmetry of space group C2/c."]}, "run_times": {"this_property": ["r²SCAN DFPT Γ-point phonons, permittivity and Born charges with their ground state (12 atoms, 60 k-points, further k-points of its own for the field's response): 2.1 min on 16 vCPUs (Intel Xeon)."]}}